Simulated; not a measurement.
{"formula": "KBiCuCl5", "space_group": "C2/c", "property": "relaxed structure and formation energy", "method": {"name": "r²SCAN+rVV10", "program": "dft"}, "notes": ["A learned potential took the relaxation's first steps, and DFT finished it. No distortion of lower symmetry was looked for, except any that an order of spins or orbitals brings, so the crystal may be unstable against one.", "The values with spin–orbit coupling rest on a further run, with no atom moved. All the others leave it out. In our tests on four compounds of Pb, formation energies lay 0.12 eV per atom below measured enthalpies on average without the coupling, and 0.03 below with it.", "The hull is built from a list of measured and predicted phases of these elements, in the same method. Most of those were relaxed by a learned potential and then loosely by DFT, which in a few left the potential's cell as it was.", "In our tests the cohesive energies of 22 transition metals missed by 0.4 eV per atom on average, and a compound carries its elements' errors in proportion.", "Without spin–orbit coupling, which lowers free atoms of Tl, Pb, Bi and Po, the cohesive energy is too high.", "A label such as Cl1 counts that element's sites, in the structure's order.", "The formation energy is relative to bcc K, rhombohedral Bi, fcc Cu and Cl₂ molecules.", "Our list of phases has no other structure of this formula, so none was compared.", "r²SCAN binds monovalent Cu in halides too weakly against divalent Cu and the metal, by 0.3 to 0.5 eV for each Cu atom in our tests against measurement. So it makes the real CuCl, CuBr and CuI unstable, and halides with less Cu too stable.", "r²SCAN+rVV10 puts Cu's and Ag's filled d levels too high, so such a compound's gap is typically 1 to 2 eV too narrow, and can close.", "With spin–orbit coupling a gap in r²SCAN+rVV10 is usually too narrow, so it needn't be nearer the real one than the gap without."], "values": {"formation_energy_eV_per_atom": -1.34, "energy_above_hull_meV_per_atom": 43, "cohesive_energy_eV_per_atom": 3.11, "band_gap_eV": 1.73, "gap_is_direct": false, "least_direct_gap_eV": 1.77, "density_g_per_cm3": 3.61, "volume_Å3_per_atom": 28.08, "magnetic_order": "none", "formation_energy_with_spin_orbit_eV_per_atom": -1.291, "band_gap_with_spin_orbit_eV": 0.97, "least_direct_gap_with_spin_orbit_eV": 0.99, "dimensions_of_bonding": 3, "is_polar": false, "nearest_neighbours_Å": {"Cu–Cl": 2.29, "Bi–Cl": 2.7, "K–Cl": 3.07}, "neighbours": {"K": "9 Cl (5 at 3.07 to 3.11 and 4 at 3.86 to 3.89 Å) and 1 Cu at 3.74 Å", "Bi": "6 Cl (2 at 2.70, 2 at 2.72 and 2 at 2.74 Å) [BiCl₆ octahedron, angles 83 to 97°]", "Cu": "4 Cl (2 at 2.29 and 2 at 2.32 Å) [CuCl₄ tetrahedron, angles 101 to 116°]", "Cl1": "2 Bi at 2.70 Å (127° apart) and 1 K at 3.10 Å", "Cl2": "1 Cu at 2.29 Å, 1 Bi at 2.72 Å (Cu–Cl–Bi 123°) and 2 K at 3.07 and 3.89 Å", "Cl3": "1 Cu at 2.32 Å, 1 Bi at 2.74 Å (Cu–Cl–Bi 131°) and 2 K at 3.11 and 3.86 Å"}, "lowest_mixture_of_other_formulas": [{"formula": "K2BiCl5", "space_group": "Pnma", "share_of_atoms": 0.5, "formation_energy_eV_per_atom": -1.835, "structure_is_from": "Alexandria"}, {"formula": "BiCl3", "space_group": "Cmc2_1", "share_of_atoms": 0.25, "formation_energy_eV_per_atom": -1.23, "structure_is_from": "our own calculations"}, {"formula": "Cu3Cl4", "space_group": "I-42m", "share_of_atoms": 0.219, "formation_energy_eV_per_atom": -0.725, "structure_is_from": "OQMD"}, {"formula": "Cu", "share_of_atoms": 0.031}], "energy_above_that_mixture_meV_per_atom": 43}, "structure": {"cell": {"a": 8.518, "b": 11.714, "c": 9.673, "beta": 111.4}, "sites": [["K", "4e", 0, 0.3671, 0.25], ["Bi", "4a", 0, 0, 0], ["Cu", "4e", 0, 0.6865, 0.25], ["Cl", "4e", 0, 0.1029, 0.25], ["Cl", "8f", 0.1276, 0.204, 0.6253], ["Cl", "8f", 0.1779, 0.4242, 0.9425]], "relaxed_in": "r²SCAN+rVV10", "before_relaxation": {"source": "a calculated one from the Alexandria database", "space_group": "C2/c", "cell": {"a": 8.775, "b": 12.027, "c": 10.08, "beta": 113.02}, "sites": [["K", "4e", 0, 0.3546, 0.25], ["Bi", "4a", 0, 0, 0], ["Cu", "4e", 0, 0.6893, 0.25], ["Cl", "4e", 0, 0.0911, 0.25], ["Cl", "8f", 0.1136, 0.2047, 0.6194], ["Cl", "8f", 0.1781, 0.4311, 0.9254]]}}, "notes_on_the_results": {"notes": ["Through its 6 Cl, Bi shares corners with 2 Bi (Bi–Cl–Bi 127°) and 4 Cu. Through its 4 Cl, Cu shares corners with 4 Bi. That count leaves out K.", "No moments survive from a start with parallel spins.", "The band gap is indirect, from a point near k = (0.42, 0, 0.15) to Γ. The least direct gap lies at Γ. Here k is in the reciprocal axes of the conventional cell."], "on_the_method": {"known_error": "On compounds with a large volume per atom in our tests, it missed measured formation enthalpies by 0.06 eV per atom and volumes by 1.7% on average. Its competing phases and elements may have used any of our builds. Put on one zero, their energies agreed within 0.13 meV per atom in nine of ten, but about one magnetic run in fifty ended in another state."}}, "run_times": {"relaxation_and_ground_state": ["The learned potential PET-MAD, first guess at the structure, which DFT may not use (16 atoms): 11 s on 4 vCPUs (AMD EPYC).", "r²SCAN+rVV10 single point, 2 runs (16 atoms): 11 s (24 k-points, spin-polarised) and 17 s (100 k-points) on 16 vCPUs.", "r²SCAN+rVV10 single point (16 atoms, 16 k-points): 14 s on 4 vCPUs (Intel Xeon).", "r²SCAN+rVV10 relaxation (16 atoms, 24 k-points, 5 steps): 6 s on 16 vCPUs (AMD EPYC).", "r²SCAN+rVV10 single point with band energies, 2 runs (16 atoms, 24 k-points): 11 s (bands at 15 k-points) and 19 s (bands at 56 k-points) on 16 vCPUs.", "r²SCAN+rVV10+SOC single point with band energies, 2 runs (16 atoms, 16 k-points): 17 s (bands at 13 k-points) and 28 s (with a search for the band edges over many further k-points) on 16 vCPUs (Intel Xeon).", "Together these used 31 vCPU-minutes."]}}